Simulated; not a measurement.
{"property": "how strain changes a hop's barrier", "host": "rhombohedral LaAlO3", "formula": "LaAlO3", "defect": "an interstitial Cu", "symbol": "Cu_i", "method": "Plane-wave PAW DFT, in a supercell of 160 sites with one k-point away from Γ, Gaussian smearing of 0.01 eV and no symmetry, at 0 K and without vibrations, dispersion or spin–orbit coupling. The starts are the lowest form and the highest saddle of the lowest path for long-range travel that a search with elastic bands had found in r²SCAN, without strain and with an older build. r²SCAN relaxed the atoms to 0.005 eV/Å without strain, and to 0.01 at each strain of the series. The saddle, to twice those forces, came from a minimum-mode search that tested its curvature and order once but not its ends, and was mostly followed by relaxations across that mode and our own Newton steps along it. HSE06 and PBEsol each moved the atoms again, without strain. Each method has its own lattice and elastic constants, and its cutoff's middle is 570 eV in r²SCAN, 510 eV in HSE06 and 510 eV in PBEsol. Each relaxed cell was searched for lower electronic states. A strained one starts from the unstrained structure and magnetic order, so another form may come lower under strain. Dipoles come from the stress less the perfect supercell's, averaged over the defect's own symmetry. Charged formation energies have Kumagai and Oba's correction, with r²SCAN's static permittivity and its slope in the strain. Their dipoles take the band edge's own slope, in place of the program's estimated offset. A barrier is a plain difference of energies.", "known_error": "This kind missed its check against measurements. The main methods missed five measured migration volumes, all small, by 93% of their mean size on average. Only one was in a host with a gap, germanium, where r²SCAN has the right sign but over twice the size. No saddle's anisotropy was checked. A migration volume can depend on the supercell's size, mostly in oxides and Ge. In r²SCAN a larger supercell changed 13 of 77 migration volumes by over 10% and 0.5 Å³, with a median of 19% among those. Ten of them were among the 32 in oxides, and two among the five in Ge.", "definitions": "Strain and stress are positive in tension. The conventional cell's a lies along x and its b in the plane of x and y, and tensors are listed as xx, yy, zz, yz, xz and xy. The elastic dipole is minus the formation energy's slope in the strain, with the atoms' chemical potentials fixed. The relaxation volume is that energy's slope in the pressure, where 1 Å³ is 6.24 meV/GPa. It's the crystal's change of volume at a fixed number of sites. An atom's listed neighbours are only its nearest, and may leave out bonds that are over about a tenth longer. A charged defect's values depend on where its electrons go, and have the Fermi level tied to the valence band's top unless they name the conduction band. Where a strain splits either edge, dipoles and slopes take its mean. The barrier is the saddle's energy over the lowest form's, which needn't lie beside it, and leaves out the defect's formation. The migration dipole is the saddle's less the mean over the lowest form's orientations, and a positive migration volume means that pressure raises the barrier. Under biaxial strain the crystal is a film on the named plane with a free face, and under uniaxial stress a bar along the named direction with free sides, both by linear elasticity. Slopes are for the printed orientation under each equivalent plane or direction. The series takes at each sign the one that lowers the energy most, as if the defect could turn, and does so for the form and the saddle separately, so it gives the easiest copy of this hop, which needn't be enough for long-range travel. The barrier's slopes hold only while a strain splits the lowest form's orientations by less than kT.", "notes": ["This host's stress is far from linear in a strain of 1%, so its elastic constants, and the volumes and slopes that rest on them, are rough.", "Another path's top lay within 0.15 eV of this saddle, and could come lower under strain.", "This charge needn't be the stable one at a given Fermi level.", "The series has no value for the lowest form at a biaxial strain of -2% and a biaxial strain of -1%, since the whole supercell distorted, so the strained host may not be stable around it.", "The test that the saddle is of first order didn't settle.", "At a uniaxial strain of -1% in r²SCAN, the saddle may have changed its form, as an atom moved 0.19 Å and its energy is 18 meV higher than the stresses account for.", "At a uniaxial strain of +1% in r²SCAN, the saddle may have changed its form, as its energy is 22 meV higher than the stresses account for.", "The series has no value for the saddle at a biaxial strain of -2%, since its run didn't finish."], "host_crystal": {"space_group": "R-3c", "a_b_c_Å": {"r²SCAN": [5.369, 5.369, 13.111], "HSE06": [5.359, 5.359, 13.07], "PBEsol": [5.354, 5.354, 13.05]}, "volume_per_atom_Å3": {"r²SCAN": 10.91, "HSE06": 10.83, "PBEsol": 10.8}, "bulk_modulus_GPa": {"r²SCAN": 200, "HSE06": 200, "PBEsol": 195}, "elastic_constants_in_r²SCAN_GPa": {"C11": 335, "C12": 164, "C13": 95, "C14": 47, "C24": -47, "C33": 427, "C44": 114, "C56": 47, "C66": 86}, "band_gap_eV": {"r²SCAN": 4.39, "HSE06": 5.46, "PBEsol": 3.94}, "gap_under_pressure_meV_per_GPa": {"r²SCAN": -5.9, "HSE06": -9.1, "PBEsol": -7.3}}, "lowest_form": {"charge": 1, "net_spin_μB": 0, "structure_in_r²SCAN": {"point_group_within_0.1_Å": "-1", "in_words": "One Cu lies between the sites, with 4 O at 1.94 to 2.08 Å, 2 La at 2.39 Å and 4 Al at 2.70 to 2.71 Å. The host's other largest moves are La by 0.50 Å and La by 0.49 Å.", "nearest_atoms_Å": ["Cu 0.00 0.00 0.00", "O -0.10 -1.52 -1.19", "O 0.10 1.52 1.19", "O 1.53 0.81 -1.14", "O -1.53 -0.81 1.14", "La -1.69 0.99 -1.38", "La 1.69 -0.99 1.38", "Al 1.36 -0.78 -2.21", "Al -1.36 0.78 2.21", "Al 1.36 2.35 -0.01", "Al -1.36 -2.34 0.01"]}, "Bader_charges_and_volumes_in_r²SCAN": "Cu +0.68 e and 8.5 Å³; the perfect host's Al +2.60 e and 3.0 Å³; the perfect host's La +2.14 e and 16.6 Å³; the perfect host's O -1.58 e and 11.6 Å³", "elastic_dipole_eV": {"r²SCAN": [19.2, 16.0, 20.5, -2.5, 6.4, -2.4], "HSE06": [18.5, 16.2, 21.7, -2.4, 6.6, -1.3], "PBEsol": [17.5, 16.6, 21.2, -1.4, 6.1, -2.2]}, "relaxation_volume_Å3": {"r²SCAN": 14.8, "HSE06": 15.0, "PBEsol": 15.1}, "relaxation_volume_with_the_Fermi_level_at_the_conduction_band_Å3": {"r²SCAN": 13.9, "HSE06": 13.6, "PBEsol": 13.9}}, "saddle": {"charge": 1, "net_spin_μB": 0, "structure_in_r²SCAN": {"point_group_within_0.1_Å": "1", "in_words": "One Cu lies between the sites, with 3 O at 1.85 to 1.91 Å, 1 Al at 2.15 Å and 1 La at 2.17 Å. The host's other largest moves are La by 0.57 Å, Al by 0.45 Å, O by 0.38 Å and O by 0.32 Å.", "nearest_atoms_Å": ["Cu 0.00 0.00 0.00", "O 0.27 0.08 -1.83", "O 0.09 -1.83 0.52", "O 1.65 0.57 0.78", "Al 1.79 -1.08 -0.52", "La -1.74 0.95 0.87"]}, "Bader_charges_and_volumes_in_r²SCAN": "Cu +0.60 e and 9.4 Å³", "elastic_dipole_eV": {"r²SCAN": [23.5, 19.1, 27.5, 1.5, -3.2, -4.7], "HSE06": [21.4, 19.5, 31.0, 0.5, -3.0, -3.0], "PBEsol": [19.9, 19.2, 29.1, 1.2, -3.7, -2.1]}, "relaxation_volume_Å3": {"r²SCAN": 18.6, "HSE06": 19.0, "PBEsol": 18.5}, "relaxation_volume_with_the_Fermi_level_at_the_conduction_band_Å3": {"r²SCAN": 17.7, "HSE06": 17.6, "PBEsol": 17.4}}, "hop": {"largest_moves_between_its_ends": "Cu by (-1.4, -2.3, 0.0) Å", "barrier_eV": {"r²SCAN": 1.15, "HSE06": 1.19, "PBEsol": 1.11}, "migration_dipole_eV": {"r²SCAN": [5.9, 1.5, 7.0, 1.5, -3.2, -4.7], "HSE06": [4.0, 2.1, 9.3, 0.5, -3.0, -3.0], "PBEsol": [2.9, 2.1, 7.9, 1.2, -3.7, -2.1]}, "migration_volume_Å3": {"r²SCAN": 3.8, "HSE06": 4.0, "PBEsol": 3.5}, "slopes_of_the_barrier": {"meV_per_%_of_biaxial_strain": {"(0 0 1)": {"r²SCAN": -42, "HSE06": -20, "PBEsol": -13}}, "meV_per_%_of_strain_under_uniaxial_stress": {"[1 0 0]": {"r²SCAN": -34, "HSE06": -15, "PBEsol": 3}, "[1 1 0]": {"r²SCAN": 48, "HSE06": 26, "PBEsol": -3}, "[0 1 0]": {"r²SCAN": -42, "HSE06": -24, "PBEsol": -5}}}, "classical_rates_with_an_assumed_prefactor_of_1e13_per_s": {"at_400_°C": {"log10_of_hops_per_s": {"r²SCAN": 4.4, "HSE06": 4.1, "PBEsol": 4.7}, "factor_at_1_GPa_of_pressure": {"r²SCAN": 0.67, "HSE06": 0.65, "PBEsol": 0.69}, "range_of_the_methods_in_decades": 0.6}}}, "agreement_of_the_methods": "Each of the defect's volumes and slopes has 3 methods. Of the 9 that aren't close to zero, they differ on the sign of 2 (the uniaxial slope for the barrier on [1 0 0] and the uniaxial slope for the barrier on [1 1 0]), and their range is a median 14% of the largest size.", "series_in_r²SCAN": {"hydrostatic_pressure": {"volume_change_%": [-1.5, 0.0, 1.5], "pressure_GPa": [3.11, 0.0, -2.89], "lowest_form": {"mean_distance_from_Cu_to_its_4_nearest_O_Å": [1.998, 2.007, 2.017]}, "saddle": {"mean_distance_from_Cu_to_its_3_nearest_O_Å": [1.882, 1.888, 1.895]}, "barrier_eV": [1.214, 1.147, 1.074]}, "biaxial_strain_on_(0 0 1)": {"strain_%": [-2.0, -1.0, 0.0, 1.0, 2.0], "stress_GPa": [-9.87, -4.75, 0.0, 4.41, 8.51], "volume_change_per_unit_strain": 1.56, "lowest_form": {"mean_distance_from_Cu_to_its_4_nearest_O_Å": [null, null, 2.007, 2.018, 2.03]}, "saddle": {"mean_distance_from_Cu_to_its_3_nearest_O_Å": [null, 1.891, 1.888, 1.889, 1.891]}, "barrier_eV": [null, null, 1.147, 1.07, 0.953]}, "uniaxial_stress_along_[1 0 0]_unless_another_is_named": {"strain_%": [-1.0, 0.0, 1.0], "stress_GPa": [-2.92, 0.0, 3.09], "volume_change_per_unit_strain": 0.35, "lowest_form": {"direction": ["[1 1 0]", null, "[0 1 0]"], "mean_distance_from_Cu_to_its_4_nearest_O_Å": [2.007, 2.007, 2.008]}, "saddle": {"direction": ["[1 1 0]", null, "[0 1 0]"], "mean_distance_from_Cu_to_its_3_nearest_O_Å": [1.884, 1.888, 1.889]}, "barrier_eV": [1.171, 1.147, 1.174]}}, "run_times": ["r²SCAN relaxation and search for lower states of the perfect supercell, in the DFT code (160 atoms): 339 s on 8 vCPUs (AMD EPYC).", "r²SCAN relaxation and search for lower states, in the DFT code (161 atoms): 720 s on 8 vCPUs (Intel Xeon).", "r²SCAN relaxations and searches for lower states under strain of the perfect supercell, in the DFT code, 4 runs (160 atoms): 477 to 950 s each on 8 vCPUs (AMD EPYC).", "r²SCAN relaxations and searches for lower states under strain, in the DFT code (161 atoms): 2,529 s on 8 vCPUs (AMD EPYC).", "r²SCAN saddle search and search for lower states, in the DFT code (161 atoms): 2,020 s on 8 vCPUs (Intel Xeon).", "r²SCAN saddle searches and searches for lower states under strain, in the DFT code (161 atoms): 5,297 s on 8 vCPUs (Intel Xeon).", "HSE06 relaxation and search for lower states of the perfect supercell, in the DFT code (160 atoms): 37 s on one H200.", "HSE06 relaxation and search for lower states, in the DFT code (161 atoms): 34 s on one H200.", "HSE06 saddle search and search for lower states, in the DFT code (161 atoms): 86 s on one H200.", "PBEsol relaxation and search for lower states of the perfect supercell, in the DFT code (160 atoms): 165 s on 8 vCPUs (AMD EPYC).", "PBEsol relaxation and search for lower states, in the DFT code (161 atoms): 306 s on 8 vCPUs (Intel Xeon).", "PBEsol saddle search and search for lower states, in the DFT code (161 atoms): 585 s on 8 vCPUs (AMD EPYC)."]}